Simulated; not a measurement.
{"formula": "VS3", "space_group": "P2_1/m", "property": "relaxed structure and formation energy", "method": {"name": "r²SCAN+rVV10", "program": "dft", "known_error": "On layered crystals in our tests, it missed measured formation enthalpies by 0.08 eV per atom and volumes by 1.9% on average. Its competing phases and elements may have used any of our builds. Put on one zero, their energies agreed within 0.13 meV per atom in nine of ten, but about one magnetic run in fifty ended in another state."}, "notes": ["A learned potential took the relaxation's first steps, and DFT finished it. No distortion of lower symmetry was looked for, except any that an order of spins or orbitals brings, so the crystal may be unstable against one.", "The hull is built from a list of measured and predicted phases of these elements, in the same method. Most of those were relaxed by a learned potential and then loosely by DFT, which in a few left the potential's cell as it was.", "In our tests the cohesive energies of 22 transition metals missed by 0.4 eV per atom on average, and a compound carries its elements' errors in proportion.", "A label such as S1 counts that element's sites, in the structure's order.", "The formation energy is relative to bcc V and orthorhombic S₈.", "Its gap is called direct or indirect in the zone of the magnetic cell, which is twice as large as the crystal's primitive cell and folds its bands.", "Without a U, the gap in r²SCAN+rVV10 of a compound with moments on an open d shell can be several times too narrow.", "r²SCAN+rVV10 can choose the wrong magnetic order, or give one to a crystal that really has none."], "caution": "Some of these results are doubtful; see the notes after them.", "values": {"formation_energy_eV_per_atom": -0.789, "energy_above_hull_meV_per_atom": 23, "cohesive_energy_eV_per_atom": 4.33, "band_gap_eV": 0.46, "gap_is_direct": false, "least_direct_gap_eV": 0.77, "density_g_per_cm3": 3.43, "volume_Å3_per_atom": 17.81, "magnetic_order": "antiferromagnetic", "kind_of_order_is_decided_in_this_method": true, "net_moment_μB_per_formula_unit": 0.0, "dimensions_of_bonding": 2, "is_polar": false, "nearest_neighbours_Å": {"S–S": 1.99, "V–S": 2.4}, "neighbours": {"V": "8 S at 2.40 to 2.60 Å", "S1": "1 S at 1.99 Å and 2 V at 2.45 Å", "S2": "1 S at 1.99 Å and 2 V at 2.46 Å", "S3": "4 V (2 at 2.40, 1 at 2.59 and 1 at 2.60 Å)"}, "shortest_distances_of_other_pairs_Å": {"V–V": 3.34}, "lowest_mixture_of_other_formulas": [{"formula": "VS4", "space_group": "C2/c", "share_of_atoms": 0.729, "formation_energy_eV_per_atom": -0.661, "structure_is_from": "the Materials Project"}, {"formula": "V5S8", "space_group": "C2/m", "share_of_atoms": 0.271, "formation_energy_eV_per_atom": -1.218, "structure_is_from": "the Materials Project"}], "energy_above_that_mixture_meV_per_atom": 23}, "structure": {"cell": {"a": 4.859, "b": 3.341, "c": 8.851, "beta": 97.57}, "sites": [["V", "2e", 0.2143, 0.25, 0.3495], ["S", "2e", 0.0349, 0.25, 0.8182], ["S", "2e", 0.6263, 0.25, 0.8242], ["S", "2e", 0.7382, 0.25, 0.4535]], "relaxed_in": "r²SCAN+rVV10", "before_relaxation": {"source": "a calculated one from the Alexandria database", "space_group": "P2_1/m", "cell": {"a": 4.885, "b": 3.242, "c": 9.621, "beta": 96.5}, "sites": [["V", "2e", 0.2189, 0.25, 0.3604], ["S", "2e", 0.0226, 0.25, 0.7986], ["S", "2e", 0.611, 0.25, 0.7989], ["S", "2e", 0.7403, 0.25, 0.4567]]}}, "notes_on_the_results": {"notes": ["Through its 8 S, V shares faces with 2 V, edges with 4 V, and corners with 2 V.", "The strongest bonds, judged by their lengths, form layers, and the shortest contact between those is S–S at 3.68 Å.", "Learned potentials relaxed some other structures of this formula and put them higher, and DFT didn't calculate them, so one may still be lower."]}, "run_times": {"relaxation_and_ground_state": ["The learned potential PET-OMat, first guess at the structure, which DFT may not use (8 atoms): 9 s on 4 vCPUs (AMD EPYC).", "r²SCAN+rVV10 single point, 9 runs (8 atoms): from 5 s (140 k-points, light settings) to 10 s (140 k-points, spin-polarised, light settings) on 4 vCPUs, summing to 72 s.", "r²SCAN+rVV10 single point, 18 runs (spin-polarised): from 5 s (16 atoms, 70 k-points, light settings) to 12 s (32 atoms, 36 k-points, light settings) on 16 vCPUs (AMD EPYC), summing to 2.1 min.", "r²SCAN+rVV10 relaxation (8 atoms, 120 k-points, spin-polarised, 9 steps): 18 s on 4 vCPUs (AMD EPYC 9R45).", "r²SCAN+rVV10 relaxation, 8 runs (spin-polarised): from 5 s (8 atoms, 140 k-points, 4 steps) to 28 s (32 atoms, 80 k-points, 2 steps) on 16 vCPUs, summing to 2.1 min.", "r²SCAN+rVV10 single point with band energies, 3 runs (16 atoms, 160 k-points, spin-polarised): from 13 s (bands at 22 k-points) to 34 s (bands at 244 k-points) on 16 vCPUs (AMD EPYC), summing to 62 s.", "Together these used 91 vCPU-minutes."]}}